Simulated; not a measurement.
{"formula": "KGa2PaBr8", "space_group": "P2/m", "property": "refractive index and optical absorption", "method": {"name": "r²SCAN+rVV10 by independent particles, moved to HSE06's gap, without excitons, local fields, phonons or spin–orbit coupling", "program": "dft", "known_error": "In our tests on 54 crystals with direct gaps over 1.2 eV, it missed the refractive index measured below the gap by 3% on average, while Abbe numbers were about a quarter too high, and absorption near the edge was often only half the measured."}, "notes": ["The onsets share the error of HSE06's gap. In our three tests on gaps that end in an empty f level, HSE06 without spin–orbit coupling lay 0 to 1.1 eV above the measured optical gap.", "Coordinates of k are in the reciprocal axes of the conventional cell.", "The remaining notes are on the crystal's structure and ground state.", "Few compounds of Pa have been made, so a missing competing phase is likelier than usual.", "Where empty 5f levels set the gap, that in r²SCAN+rVV10 can be far narrower than a hybrid functional's, and we haven't tested it against measurement.", "With spin–orbit coupling a gap in r²SCAN+rVV10 is usually too narrow, so it needn't be nearer the real one than the gap without."], "caution": "Some of these results are doubtful; see the notes after them.", "structure": {"cell": {"a": 6.871, "b": 9.08, "c": 7.078, "beta": 91.12}, "sites": [["K", "1a", 0, 0, 0], ["Ga", "2l", 0.5, 0.2213, 0.5], ["Pa", "1b", 0, 0.5, 0], ["Br", "2m", 0.2594, 0, 0.3761], ["Br", "2n", 0.2051, 0.5, 0.3265], ["Br", "4o", 0.2438, 0.2882, 0.8657]], "relaxed_in": "r²SCAN+rVV10", "starting_structure": "a calculated one from the Alexandria database"}, "values": {"refractive_index_at_long_wavelengths": 2.02, "electronic_permittivity": 4.08, "refractive_index_at_589_nm": 2.29, "refractive_index_at_589_nm_by_polarisation": {"at 25° from a": 2.07, "at 26° from c": 2.33, "along b": 2.48}, "birefringence_at_long_wavelengths": 0.039, "birefringence_at_589_nm": 0.413, "abbe_number": null, "onset_of_direct_absorption_at_1_per_μm_eV": 1.87, "onset_above_band_gap_eV": 0.22, "onset_of_direct_absorption_at_10_per_μm_eV": 2.06, "direct_absorption_at_589_nm_per_μm": 12, "efficiency_of_an_ideal_solar_cell_0.5_μm_thick_by_direct_absorption_percent": 21.4}, "ground_state": {"method": "r²SCAN+rVV10", "program": "dft", "energy_above_hull_meV_per_atom": 120, "magnetic_order": "none"}, "notes_on_the_results": {"notes": ["Every transition is moved up by 0.91 eV, which makes the least direct gap 1.65 eV, as in HSE06. That is also its band gap.", "The transition across r²SCAN+rVV10's least direct gap, at the zone-boundary point k = (0.5, 0, 0), is forbidden or nearly so: its Kane energy 2|p|²/m is under 0.01 eV. No transition at that point up to 3.0 eV higher has a mean Kane energy of 1 eV.", "Some polarisation reaches 1 per μm at 1.85 eV, and at 1.97 eV all of them do, a spread of 0.12 eV. The first polarisation lies at 10° from a and the last along b, 90° apart.", "Up to 9 eV, the mean ε₂, smoothed by 0.1 eV, has 5 peaks, of which the lowest in energy and the most prominent are 1.8 at 2.1 eV, 2.1 at 2.5 eV, 2.6 at 4.2 eV and 5.8 at 6.8 eV.", "Light of 589 nm lies above the direct gap, so the index there is the real part of a complex one, which we haven't tested and which can change fast with the wavelength. The mean index doesn't rise from 656 nm to 486, where it is 2.40 and 1.98, so it has no Abbe number.", "Sunlight (AM1.5G) offers 24.2 mA/cm² above the band gap of 1.65 eV, of which a film 500 nm thick on a mirror, with no reflection at its front, absorbs 17.4. With only the radiative loss of a perfect absorber with that gap, a film's efficiency would be 21.4%. That is as uncertain as the absorption near the edge.", "The shift exceeds the gap that it corrects, so the strength of the absorption near the edge is uncertain. Local fields would lower the index and the absorption most for light polarised perpendicular to its layers. In our tests on four layered semiconductors, that index less the one within the layers was 0.2 to 0.6 too high, so a large birefringence may be half the real one, and a small one many times too small or of the wrong sign. If p, d or f levels of Pa form a band edge, spin–orbit coupling mixes them, which can brighten a weak or forbidden transition, though not one that parity forbids, and can shrink the spread between polarisations. r²SCAN+rVV10 misplaces the f levels of Pa, so the transitions from or to them are unreliable.", "Spin–orbit coupling, which is left out, narrows the least direct gap by 0.18 eV, and may move the onsets by as much."]}, "run_times": {"this_property": ["HSE06 single point (12 atoms, 32 k-points): 66 s on 32 vCPUs (AMD EPYC).", "r²SCAN+rVV10 single point with independent-particle optics (12 atoms, 72 k-points, 36-point k-mesh for the optics, 139 bands, k·p interpolation between the k-points): 42 s on 16 vCPUs (Intel Xeon).", "r²SCAN+rVV10 single point with independent-particle optics (12 atoms, 72 k-points, 1 k-point for the optics, 33 empty bands): 36 s on 16 vCPUs (Intel Xeon).", "Together these used 56 vCPU-minutes."]}}